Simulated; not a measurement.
{"formula": "AgCu5S4", "space_group": "Pmmn", "property": "optical response and colour of a metal", "method": {"name": "r²SCAN", "program": "dft", "known_error": "In our tests on 21 metals, its reflectance near 633 nm missed the measured one by 4 percentage points in the median, but by 19 to 28 in copper, TiN and AuAl₂, and in an earlier test by 38 in VN."}, "notes": ["The spectrum is that of independent particles, without local fields or spin–orbit coupling. The free electrons' damping isn't calculated, but taken as 0.1 eV. The transitions between bands are smeared by 0.1 eV, and their lifetimes, which would smooth peaks and dips, are left out.", "A reflectance is a flat surface's at normal incidence, and the colour is that of its mirror reflection in daylight. They and ε are means over polarisations. The film is free-standing and has that mean ε, and the sunlight is AM1.5G. The sphere is far smaller than the wavelength, and a value for a range is a mean over photon energy. The dip is the lowest clear local minimum from 390 to 750 nm, and its place is only rough.", "r²SCAN puts the filled d bands of Cu too high, so any transitions from them begin too low, in a true metal by some tenths of an eV.", "The lowest plasmon is taken as the first energy at which ε₁ rises through zero with an ε₂ under 2, or under 5 if that zero is sharp. The strongest peak of energy loss can lie far higher."], "structure": {"origin_choice": 2, "cell": {"a": 7.575, "b": 8.745, "c": 5.297}, "sites": [["Ag", "2a", 0.25, 0.25, 0.1961], ["Cu", "2b", 0.25, 0.75, 0.7138], ["Cu", "8g", 0.0088, 0.0856, 0.8199], ["S", "4e", 0.25, 0.5338, 0.9737], ["S", "4f", 0.5013, 0.25, 0.5129]], "relaxed_in": "r²SCAN", "starting_structure": "a calculated one from the Alexandria database"}, "values": {"unscreened_plasma_energy_of_free_electrons_eV": 2.84, "least_unscreened_plasma_energy_over_polarisations_eV": 1.3, "polarisation_of_plasmon_and_onset": "along a", "lowest_plasmon_eV": 1.89, "interband_onset_eV": null, "width_of_clear_window_above_plasmon_eV": 0.0, "reflectance_percent": {"450 nm": 25, "550 nm": 15, "633 nm": 13, "650 nm": 15}, "permittivity_at_633_nm": {"ε1": 2.7, "ε2": 1.9}, "dip_in_reflectance": {"wavelength_nm": 600, "reflectance_percent": 12}, "interband_ε2": {"0.5 eV": 29, "0.75 eV": 16, "1 eV": 8.3, "1.25 eV": 5.2, "1.5 eV": 3.5, "2 eV": 1.7, "3 eV": 4.9, "5 eV": 5.8}, "colour_CIELAB": {"L*": 46, "a*": 0, "b*": -18, "C*": 18}, "sunlight_absorbed_by_an_opaque_piece_percent": 65, "daylight_through_a_10_nm_film_percent": 81, "width_of_hyperbolic_range_eV": 0.0, "absorption_of_a_small_sphere_in_water_um2_per_um3": {"400 to 700 nm": 8.6, "700 to 1350 nm": 19}, "mean_interband_ε2_from_800_to_2500_nm": 11}, "ground_state": {"method": "r²SCAN", "program": "dft", "energy_above_hull_meV_per_atom": 61, "magnetic_order": "none"}, "notes_on_the_results": {"notes": ["The free electrons' plasma energy is 2.84 eV (4.5 along a, 1.4 along b and 1.3 along c). The plasmon is given for light polarised along a, where the crystal conducts best. With the transitions between bands, the lowest plasmon lies at 1.89 eV, where that polarisation's ε₁ rises through zero and ε₂, with the free electrons' part, is 1.8. By axis, the lowest plasmons are: 1.89 eV along a, none under 8 eV (a zero at 0.25 eV is too damped) along b and none under 8 eV (a zero at 0.13 eV is too damped) along c.", "Up to 8 eV, the mean ε₂ of the transitions between bands has a local peak of 6.8 at 3.4 eV. For light polarised along a, the ε₂ of the transitions between bands is already over 1 at 0.3 eV, the lowest energy that is looked at, so no onset is given. It is over 1 at the plasmon, so no clear window, in which it would stay under 1, opens there.", "At 633 nm, depending on the polarisation, it reflects 11% along a, 15% along b and 14% along c, a contrast of 4 points.", "Between 0.5 and 5 eV, a small sphere of it in water absorbs with its most prominent peak at 1.59 eV, where its cross-section for each volume is 30 μm² per μm³ and ε is −3.1 + 2.8i for the polarisation that absorbs most. The sphere's plasmon needs ε₁ near −3.5 and a small ε₂.", "From 1.33 eV to 1.88 eV, ε₁ is negative for one polarisation and positive for another, and that is the widest of several such stretches. But to count as hyperbolic it has to be larger in size than ε₂ in both, and no such range is 0.05 eV wide. Within that stretch it comes nearest at 1.62 eV, where ε is −2.7 + 2.7i along a, 2.7 + 2.6i along b and 0.72 + 3.6i along c."]}, "run_times": {"this_property": ["r²SCAN single point with independent-particle optics (20 atoms, 200 k-points, 100-point k-mesh for the optics, 243 bands, k·p interpolation between the k-points): 77 s on 16 vCPUs (Intel Xeon)."]}}